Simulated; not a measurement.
{"formula": "TlRu(SO4)2", "space_group": "C2/m", "property": "orbital make-up of the electronic states", "method": {"name": "r²SCAN, with Löwdin's projections of the states", "program": "our DFT code", "known_error": "In our tests on 61 crystals, our DFT code and VASP agreed within 0.05 eV on a centre and 1 point on a share nine times in ten, but another choice of orbitals often changes a share by 10 to 60% of itself, and typically moves a centre by 0.1 eV, or by 0.3 for an early metal's d and 0.7 for a metal's p."}, "notes": ["Our DFT code projects the states on free atoms' orbitals, made orthogonal by Löwdin's method, and our own script averages over energy, so counts and shares are approximate.", "A shell's centre is the mean energy of the middle 80% of its filled states, over all its element's atoms, and its marks are the means around their 10% and 90% points. Its count includes its share of the bonds, so a formally empty shell has one too.", "What a shell has below the lowest energy that is counted, as in the 2s bands of N, O and F, is left out, so its count can be short.", "Energies are from the valence-band top, and states are counted down to −12 eV, or −17 for Tl 6s. A shell may have gaps between its marks, so its centre is a mean and needn't be a level. Weight in a distant band can pull a mark far out, and the centre too.", "The shares of the highest filled and the lowest empty state are means over any states that are degenerate with them. Those within 0.3 eV can differ, since a flatter band nearby can outweigh that state.", "The rest of the states lies in shells that aren't named, such as most elements' outer s, or in no orbital, as between the atoms. Most metals' empty p shells aren't projected on, so their neighbours' counts and shares take in part of that weight.", "These states are calculated without spin–orbit coupling, which would split Tl 6p.", "The remaining notes are on the crystal's structure and ground state.", "The magnetic orders were compared without spin–orbit coupling, which is strong on Ru, and can change which is lowest.", "r²SCAN can choose the wrong magnetic order, or give one to a crystal that really has none."], "caution": "The crystal's structure or ground state is in some doubt; see the notes after the results.", "values": {"filled_shells": {"Tl 6s": {"electrons_per_atom": 2.0, "centre_eV": -3.6, "lower_mark_eV": -6.2, "upper_mark_eV": -2.4}, "Tl 6p": {"electrons_per_atom": 0.4, "centre_eV": -5.59, "lower_mark_eV": -9.8, "upper_mark_eV": -2.7}, "Ru 4d": {"electrons_per_atom": 6.2, "centre_eV": -2.29, "lower_mark_eV": -7.9, "upper_mark_eV": -0.2}, "S 3p": {"electrons_per_atom": 1.2, "centre_eV": -8.25, "lower_mark_eV": -9.3, "upper_mark_eV": -4.9}, "O 2p": {"electrons_per_atom": 4.8, "centre_eV": -5.09, "lower_mark_eV": -9.2, "upper_mark_eV": -2.5}}, "shares_within_0.3_eV_of_the_valence_band_top_percent": {"Ru 4d": 73, "O 2p": 25, "S 3p": 1, "the rest": 2}, "shares_within_0.3_eV_of_the_conduction_band_bottom_percent": {"Ru 4d": 78, "O 2p": 19, "S 3p": 1, "Tl 6p": 1, "the rest": 2}, "shares_of_the_highest_filled_state_percent": {"Ru 4d": 69, "O 2p": 30, "the rest": 2}, "shares_of_the_lowest_empty_state_percent": {"Ru 4d": 78, "O 2p": 17, "S 3p": 1, "Tl 6p": 1, "the rest": 2}}, "structure": {"cell": {"a": 8.13, "b": 5.192, "c": 8.215, "beta": 95.76}, "sites": [["Tl", "2a", 0, 0, 0], ["Ru", "2c", 0, 0, 0.5], ["S", "4i", 0.3791, 0, 0.6897], ["O", "4i", 0.2541, 0, 0.5478], ["O", "4i", 0.3179, 0, 0.8492], ["O", "8j", 0.0099, 0.2684, 0.3215]], "relaxed_in": "r²SCAN", "starting_structure": "a calculated one from the Alexandria database"}, "ground_state": {"method": "r²SCAN", "program": "our DFT code", "energy_above_hull_meV_per_atom": 7, "magnetic_order": "antiferromagnetic"}, "notes_on_the_results": {"notes": ["The remaining notes are on the crystal's structure and ground state.", "The crystal lies 7 meV per atom above another structure of this formula, one from our own calculations in space group R-3.", "Without a U, the gap in r²SCAN of a compound with moments on an open d shell can be several times too narrow."]}, "run_times": {"this_property": ["Our DFT code, r²SCAN single point with density of states (24 atoms, 96 k-points, 588-point k-mesh for the density of states, spin-polarised): 2.9 min on 16 vCPUs (Intel Xeon)."]}}